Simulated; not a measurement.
{"formula": "LiH", "space_group": "Fm-3m", "property": "sound speeds, the Debye temperature, and rough estimates of the thermal conductivity", "method": {"name": "Christoffel's equation for sound, starting from the crystal as relaxed in LDA", "program": "dft", "run_in": "LDA", "by_quantity": ["Debye temperature, longitudinal speed of sound, transverse speed of sound: LDA, from the elastic constants"], "in_general": "The elastic constants, from strained cells in the ground state's own method, give the speeds and the Debye temperature. Cahill's model gives the conductivity of a glass, and Slack's formula a rough one for the crystal, with no scattering calculated and the anharmonicity guessed from Poisson's ratio. In our test on 51 measured crystals, with r²SCAN's elastic constants, Slack's was typically off by a factor of 2.6, either way. The ground state's own program gives the stresses. Our own scripts fit the elastic constants to them, and apply the published formulas."}, "structure": {"cell": {"a": 3.908}, "sites": [["Li", "4a", 0, 0, 0], ["H", "4b", 0.5, 0.5, 0.5]], "relaxed_in": "LDA", "starting_structure": "a measured one, of the deuterated compound, from the Crystallography Open Database"}, "values": {"longitudinal_sound_speed_of_a_polycrystal_in_km/s": 10.96, "shear_sound_speed_of_a_polycrystal_in_km/s": 7.46, "Debye_mean_of_the_sound_speeds_in_km/s": 8.13, "highest_sound_speed_in_any_direction_in_km/s": 11.13, "lowest_sound_speed_in_any_direction_in_km/s": 7.19, "acoustic_impedance_of_a_polycrystal_in_MRayl": 9.7, "Debye_temperature_from_the_elastic_constants_in_K": 1238, "least_lattice_thermal_conductivity_at_300_K_by_Cahill's_model_in_W/(m_K)": 1.93, "lattice_thermal_conductivity_at_300_K_by_Slack's_formula_in_W/(m_K)": 132.3}, "notes_on_the_results": {"notes": ["Sound, from the elastic constants by the DFT code's LDA: in a polycrystal 10.96 km/s lengthwise and 7.46 in shear, from a bulk modulus of 40.7 GPa, a shear modulus of 49.2 GPa and a density of 0.88 g/cm³. Its acoustic impedance is 9.7 MRayl.", "The three waves' speeds in km/s are 10.72, 7.64 and 7.64 along a. Over all directions they range from 7.19 to 11.13.", "Debye temperature: 1238 K, from a mean speed of 8.13 km/s, which is over the single crystal's directions and weights the slowest waves most.", "Cahill's model gives 1.93 W/(m K) at 300 K for the conductivity that its lattice would have as a glass, which is roughly the least that it could have.", "Slack's formula gives 130 W/(m K) at 300 K, for 2 atoms in the primitive cell and a Grüneisen parameter of 0.89, which is only guessed from Poisson's ratio, 0.07. No scattering of phonons was calculated."]}, "run_times": {"this_calculation": ["LDA relaxation in a fixed cell for the elastic constants, 2 runs (2 atoms, 11×11×11 k-mesh, 1 step): 1 s each on 4 vCPUs (Intel Xeon)."]}}